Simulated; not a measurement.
{"material": "PtGe₂ on β-Ga₂O₃(100)", "family": "contacts to zinc oxide and gallium oxide", "design": {"semiconductor": "beta-Ga2O3", "face": "(100)", "contact": "PtGe2"}, "name": "PtGe₂ on β-Ga₂O₃(100)", "semiconductor": "beta-Ga2O3", "semiconductor_face": "(100)", "contact": "PtGe2", "contact_structure": "CaCl₂ type", "contact_space_group": "Pnnm", "spin": "none, so any magnetic order is left out", "terminating_element": null, "segregated_element": null, "method": "Periodic cells of alternating semiconductor and contact, each with two interfaces and its own orientation of the contact, which takes the strain. The learned potential PET-MAD chose each cell's endings and arrangement. The DFT code then relaxed all but the semiconductor's middle in r²SCAN (PAW, 480 eV). A barrier joins r²SCAN's Fermi level to the bulk's HSE06 band edges through the electrostatic potential in that middle. It and the interface energy are means of the cell's two interfaces. The interface energy is against the bulk semiconductor and the strained contact, whose strain energy is the learned potential's, at the chemical potentials given, which are in the middle of any range that is left free, and against the pure element for any added atoms. That with no reservoir has each cell at the potentials that favour it least, of those that the two crystals allow. A relaxation has settled once its forces are under 0.12 eV/Å and the next step promises under 0.03 eV, or once they are under 0.35 eV/Å and two steps have gained under 0.03 eV.", "check_against_measurements": {"summary": "This method failed its comparison with measurements on such contacts. Against published electron barriers of 28 contacts on ZnO and β-Ga₂O₃, it was 0.57 eV off (root mean square), and 0.28 eV too low on average. The difference between two contacts was 0.75 eV off, which is worse than the 0.25 eV of predicting none, as it makes barriers vary with the metal far more than measured ones do. Compounds and interface energies are unchecked. That comparison came before the search was made to favour stoichiometric faces, and a rerun of most of its cases was still worse than predicting none. The calculated gaps of ZnO and β-Ga₂O₃ are only 2.50 and 4.19 eV, against a measured 3.35 (as quoted in Allen's thesis, University of Canterbury, 2008) and 4.88 (as quoted by Mock et al., Physical Review B 96, 245205, 2017), so hole barriers are probably too low. So these values are this method's, and aren't known to be a real contact's.", "properties": {}}, "notes": ["with one cell, the barrier is that of the arrangement found, and another search could give a different one", "every interface is clean and at 0 K; the search lets the outer 3 to 4 Å of each crystal mix, which for a reactive metal can take up most or all of the contact, as that may be only 11 Å thick", "the search is short and can miss the lowest arrangement, and the barriers have no image lowering or band bending", "the k-mesh is shifted to leave out the zone's centre, so states at a band's very edge aren't sampled; a negative barrier means that the Fermi level lies in the band, and its size is rough", "in choosing the cells, any more or less O than a stoichiometric face has was priced at whichever end of the semiconductor's range of chemical potentials favours it least"], "caution": "Some of these results are doubtful; see the notes after them.", "electron_barrier_eV": 0.7, "hole_barrier_eV": 3.49, "hse06_band_gap_eV": 4.19, "interface_energy_J_per_m2": 1.39, "interface_energy_with_no_reservoir_J_per_m2": 1.39, "values_are": "means over the cells", "cells_without_a_result": 0, "barrier_standard_error_eV": 0.27, "barrier_standard_error_is": "from the 0.27 eV by which such a contact's cells usually scatter", "chemical_potentials_against_the_elements_eV": {"Ga": -2.61, "O": -1.74, "Pt": -0.49, "Ge": -0.24}, "cells": [{"contact_face": "(001)", "contact_strains_percent": [0.8, -2.3], "area_angstrom2": 35.3, "formula": "Ga32Ge18O48Pt9", "electron_barrier_eV": 0.7, "hole_barrier_eV": 3.49, "interface_energy_J_per_m2": 1.39, "k_mesh": [6, 4, 1], "largest_force_eV_per_angstrom": 0.052, "relaxation_settled": true, "thickest_mixed_layer_angstrom": 0.0, "contact_atoms": 27, "contact_atoms_over_3.6_angstrom_from_the_semiconductors": 21, "structure_from_the_learned_potential": {"lattice_angstrom": [[0.0, 5.808, 0.0], [-6.077, 0.0, 0.0], [-2.108, -1.25, 38.637]], "species": ["Pt", "Ge", "Ge", "Ge", "Ge", "Pt", "Ge", "Pt", "Ge", "O", "Ga", "O", "O", "O", "Ga", "Ga", "Ga", "O", "O", "O", "O", "Ga", "Ga", "Ga", "Ga", "O", "O", "O", "O", "O", "O", "O", "O", "Ga", "Ga", "Ga", "Ga", "O", "O", "O", "O", "Ga", "Ga", "Ga", "Ga", "O", "O", "O", "O", "O", "O", "O", "O", "Ga", "Ga", "Ga", "Ga", "O", "O", "O", "O", "Ga", "Ga", "Ga", "Ga", "O", "O", "O", "O", "O", "O", "O", "O", "Ga", "Ga", "Ga", "Ga", "O", "O", "O", "O", "Ga", "Ga", "Ga", "O", "O", "O", "Ga", "O", "Ge", "Pt", "Ge", "Pt", "Ge", "Ge", "Ge", "Ge", "Pt", "Ge", "Ge", "Pt", "Pt", "Ge", "Ge", "Ge", "Ge", "Pt"], "cartesian_positions_angstrom": [[-2.735, 2.829, -16.389], [-0.444, 3.827, -16.33], [-5.018, 1.816, -16.314], [-1.964, 0.918, -14.811], [-3.503, 4.748, -14.801], [-5.762, 5.756, -14.71], [-0.515, 3.767, -13.506], [-2.783, 2.832, -13.513], [-4.93, 1.729, -13.158], [-4.803, 1.45, -11.206], [-2.922, 3.067, -10.964], [-1.491, 1.704, -10.939], [-4.58, 4.122, -10.928], [-1.398, 4.312, -10.939], [-0.011, 2.931, -10.663], [-4.596, -0.051, -10.061], [-1.514, 0.112, -10.01], [-3.076, 0.079, -9.05], [-6.067, 0.075, -8.982], [-3.035, 2.906, -8.973], [-6.056, 2.881, -8.809], [-1.551, 2.93, -7.851], [-4.5, 2.931, -7.836], [-3.043, 5.767, -7.048], [-6.074, 5.743, -7.041], [-1.535, 4.553, -7.018], [-4.54, 4.548, -6.993], [-1.535, 1.342, -6.897], [-4.536, 1.345, -6.88], [-3.035, 0.154, -5.057], [-0.002, 0.151, -5.072], [-3.038, 2.77, -4.931], [0.0, 2.77, -4.931], [-1.519, 1.561, -4.864], [-4.557, 1.561, -4.864], [-3.038, 4.38, -4.054], [0.0, 4.38, -4.054], [-1.519, 4.423, -3.02], [-4.557, 4.423, -3.02], [-1.519, 1.426, -2.931], [-4.557, 1.426, -2.931], [0.0, 1.469, -1.897], [-3.038, 1.469, -1.897], [-1.519, 4.288, -1.087], [-4.557, 4.288, -1.087], [0.0, 3.079, -1.02], [-3.038, 3.079, -1.02], [0.0, 5.69, -0.913], [-3.038, 5.69, -0.913], [-1.519, 4.504, 0.913], [-4.557, 4.504, 0.913], [-1.519, 1.308, 1.02], [-4.557, 1.308, 1.02], [0.0, 0.099, 1.087], [-3.038, 0.099, 1.087], [-1.519, 2.918, 1.897], [-4.557, 2.918, 1.897], [0.0, 2.961, 2.931], [-3.038, 2.961, 2.931], [0.0, 5.772, 3.02], [-3.038, 5.772, 3.02], [-4.557, 0.006, 4.054], [-1.519, 0.006, 4.054], [0.0, 2.826, 4.864], [-3.038, 2.826, 4.864], [-4.557, 1.616, 4.931], [-1.519, 1.616, 4.931], [-4.56, 4.232, 5.057], [-1.516, 4.235, 5.073], [-3.059, 3.04, 6.88], [-6.06, 3.043, 6.897], [-3.055, 5.647, 6.995], [-6.061, 5.641, 7.021], [-1.524, 4.451, 7.04], [-4.553, 4.428, 7.048], [-3.093, 1.456, 7.836], [-6.043, 1.456, 7.852], [-1.539, 1.503, 8.811], [-4.559, 1.481, 8.972], [-1.528, 4.308, 8.982], [-4.52, 4.306, 9.05], [-0.005, 4.274, 10.012], [-3.0, 4.438, 10.062], [-1.51, 1.456, 10.665], [-0.12, 0.073, 10.941], [-3.017, 0.264, 10.93], [-0.027, 2.682, 10.94], [-4.675, 1.318, 10.958], [-2.791, 2.936, 11.205], [-2.653, 2.66, 13.156], [-4.806, 1.569, 13.508], [-0.99, 0.63, 13.498], [-1.822, 4.452, 14.7], [-4.077, 5.46, 14.787], [-5.623, 3.488, 14.803], [-2.564, 2.585, 16.304], [-1.062, 0.577, 16.314], [-4.846, 1.58, 16.375], [-5.61, 3.501, 17.807], [-4.083, 5.467, 17.806], [-1.806, 4.491, 17.772], [-4.845, 1.58, 19.31], [-2.56, 2.589, 19.296], [-1.055, 0.563, 19.327], [-5.61, 3.497, 20.815], [-4.083, 5.464, 20.814], [-1.812, 4.473, 20.852]]}, "structure_relaxed_in_r2scan": {"lattice_angstrom": [[0.0, 5.808, 0.0], [-6.077, 0.0, 0.0], [-2.134, -1.224, 38.519]], "species": ["Pt", "Ge", "Ge", "Ge", "Ge", "Pt", "Ge", "Pt", "Ge", "O", "Ga", "O", "O", "O", "Ga", "Ga", "Ga", "O", "O", "O", "O", "Ga", "Ga", "Ga", "Ga", "O", "O", "O", "O", "O", "O", "O", "O", "Ga", "Ga", "Ga", "Ga", "O", "O", "O", "O", "Ga", "Ga", "Ga", "Ga", "O", "O", "O", "O", "O", "O", "O", "O", "Ga", "Ga", "Ga", "Ga", "O", "O", "O", "O", "Ga", "Ga", "Ga", "Ga", "O", "O", "O", "O", "O", "O", "O", "O", "Ga", "Ga", "Ga", "Ga", "O", "O", "O", "O", "Ga", "Ga", "Ga", "O", "O", "O", "Ga", "O", "Ge", "Pt", "Ge", "Pt", "Ge", "Ge", "Ge", "Ge", "Pt", "Ge", "Ge", "Pt", "Pt", "Ge", "Ge", "Ge", "Ge", "Pt"], "cartesian_positions_angstrom": [[-2.721, 2.796, -16.392], [-0.436, 3.749, -16.352], [-4.99, 1.833, -16.301], [-1.947, 0.9, -14.838], [-3.472, 4.712, -14.804], [-5.743, 5.719, -14.794], [-0.525, 3.779, -13.511], [-2.765, 2.812, -13.489], [-4.895, 1.674, -13.18], [-4.84, 1.429, -11.19], [-2.914, 3.085, -10.978], [-1.501, 1.715, -10.9], [-4.575, 4.117, -10.887], [-1.39, 4.318, -10.894], [-0.005, 2.923, -10.671], [-4.606, -0.047, -10.05], [-1.517, 0.12, -9.994], [-3.084, 0.08, -9.025], [-6.072, 0.075, -8.95], [-3.037, 2.911, -8.945], [-6.054, 2.885, -8.801], [-1.548, 2.934, -7.855], [-4.505, 2.935, -7.833], [-3.046, 5.764, -7.052], [-6.077, 5.742, -7.035], [-1.537, 4.549, -6.986], [-4.545, 4.545, -6.957], [-1.537, 1.343, -6.876], [-4.54, 1.345, -6.859], [-3.035, 0.162, -5.032], [-0.004, 0.159, -5.045], [-3.038, 2.77, -4.931], [0.0, 2.77, -4.931], [-1.519, 1.561, -4.864], [-4.557, 1.561, -4.864], [-3.038, 4.38, -4.054], [0.0, 4.38, -4.054], [-1.519, 4.423, -3.02], [-4.557, 4.423, -3.02], [-1.519, 1.426, -2.931], [-4.557, 1.426, -2.931], [0.0, 1.469, -1.897], [-3.038, 1.469, -1.897], [-1.519, 4.288, -1.087], [-4.557, 4.288, -1.087], [0.0, 3.079, -1.02], [-3.038, 3.079, -1.02], [0.0, 5.69, -0.913], [-3.038, 5.69, -0.913], [-1.519, 4.504, 0.913], [-4.557, 4.504, 0.913], [-1.519, 1.308, 1.02], [-4.557, 1.308, 1.02], [0.0, 0.099, 1.087], [-3.038, 0.099, 1.087], [-1.519, 2.918, 1.897], [-4.557, 2.918, 1.897], [0.0, 2.961, 2.931], [-3.038, 2.961, 2.931], [0.0, 5.772, 3.02], [-3.038, 5.772, 3.02], [-4.557, 0.006, 4.054], [-1.519, 0.006, 4.054], [0.0, 2.826, 4.864], [-3.038, 2.826, 4.864], [-4.557, 1.616, 4.931], [-1.519, 1.616, 4.931], [-4.56, 4.225, 5.032], [-1.515, 4.228, 5.045], [-3.055, 3.042, 6.86], [-6.058, 3.044, 6.877], [-3.049, 5.649, 6.958], [-6.058, 5.645, 6.986], [-1.518, 4.452, 7.036], [-4.548, 4.43, 7.052], [-3.09, 1.451, 7.835], [-6.046, 1.452, 7.856], [-1.54, 1.502, 8.802], [-4.558, 1.476, 8.946], [-1.522, 4.312, 8.951], [-4.51, 4.306, 9.026], [-0.0, 4.268, 9.996], [-2.987, 4.435, 10.051], [-1.512, 1.464, 10.672], [-0.127, 0.069, 10.897], [-3.019, 0.271, 10.89], [-0.015, 2.671, 10.901], [-4.68, 1.302, 10.982], [-2.752, 2.959, 11.192], [-2.692, 2.714, 13.183], [-4.822, 1.576, 13.492], [-0.985, 0.61, 13.512], [-1.84, 4.478, 14.798], [-4.111, 5.486, 14.809], [-5.636, 3.488, 14.843], [-2.591, 2.556, 16.305], [-1.069, 0.64, 16.356], [-4.86, 1.593, 16.397], [-5.623, 3.521, 17.761], [-4.104, 5.455, 17.734], [-1.823, 4.495, 17.757], [-4.856, 1.582, 19.262], [-2.568, 2.569, 19.248], [-1.067, 0.595, 19.275], [-5.609, 3.518, 20.79], [-4.09, 5.452, 20.763], [-1.814, 4.478, 20.767]]}}], "notes_on_the_results": {"notes": ["the valence edge is the highest level on the k-mesh, without spin–orbit coupling, so the gap and the hole barrier may be a little over this method's converged values"]}, "run_times": ["structure search with the learned potential PET-MAD, 5 runs (107 to 115 atoms): 595 to 702 s each on 16 vCPUs (AMD EPYC).", "r²SCAN relaxation (107 atoms): 93 s on 16 vCPUs (AMD EPYC).", "r²SCAN single point (107 atoms): 268 s on 16 vCPUs (AMD EPYC)."]}